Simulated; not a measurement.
{"step": "Ir(CH3CH(CH2)CH3)F5* → IrF5* + CH3CH(CH2)CH3*", "abbreviations": {"CH3CH(CH2)CH3": "isobutyl, C4H9"}, "face": "IrAl(110)", "about": "Part of a network of reactions for the thermal atomic layer deposition of IrAl on itself. The slab was cut from the crystal at rev-vdW-DF2's lattice (a = 3.006 Å), and is 6.5 Å thick, with its lowest 50% of atoms held and Al and Ir outermost. In rev-vdW-DF2 it had the lowest surface energy, by only 1 to 3%, of 8 endings of 5 low-index faces that aren't polar, each in its smallest cell, at chemical potentials midway between those of the film's equilibria with its two neighbouring solids. In rev-vdW-DF2's tests of this slab with Cl, CO and an adatom, a finer k-mesh than the energies' moved an energy of adsorption by up to 0.04 eV (2.2%), a wider cell (where the site was the same) by 0.02 eV (1.0%), and more held layers by 0.08 eV (4.1%), where the percentages are of those energies' mean size.", "method": "Plane-wave PAW DFT in our DFT code. rev-vdW-DF2 made the structures and vibrations, from starts that learned potentials proposed, and r²SCAN+rVV10, optB88-vdW and RPBE are single points on those structures. optB88-vdW is close kin to rev-vdW-DF2, so their agreement shows little, and RPBE has no dispersion, so it binds large fragments too weakly. A star marks what is adsorbed. Each fragment is alone in its cell on a clean face, where a film that grows is crowded and rough. Energies are electronic, with no zero-point energy unless they say so. The slab is Al56Ir56, with its lowest 56 atoms held, in a cell of 1.79 nm² by 25 Å, with a dipole correction. Its k-mesh is 2×2 shifted for structures and 2×2 shifted for energies, which are extrapolated from a Gaussian smearing of 0.2 eV. Each energy had a search for lower electronic states. rev-vdW-DF2's also tested for a magnet, and the other methods have spin only where it found one. Wavenumbers are with the slab held still, so by the reduced mass the stretch of a bond to one of its atoms is too low, by up to about half where that atom is much the lighter. Reactants and products are each at their lowest found, and apart, from runs that aren't among those timed here. Atoms count as bonded within 1.22 times the sum of their covalent radii plus 0.1 Å, and hollows of different stacking aren't told apart.", "search": "The learned potential PET-MAD began 36 scans and 80 guesses with the bonds half made, and refined the lowest, which it also tried at 24 other places. Another learned potential climbed from 32 copies of the lowest tops. A second search began from a low pose of Ir(CH3CH(CH2)CH3)F5* that DFT had relaxed, and DFT also tried pulling that apart. DFT tried 1 of the lowest paths, and a lower one may exist. Moves between sites and conformers are taken to be faster than the step. One calculator jumped between all these structures, which is the likely cause of any warning on its trajectory's energy.", "known_errors": ["Against 15 barriers of small molecules on Ru, Rh, Ir and NiAl, derived from measurements (three are those of functionals that match molecular beams, one of them RPBE), the mean absolute error was 0.41 eV (46% of the mean size) in rev-vdW-DF2, 0.50 (55%) in r²SCAN+rVV10, 0.35 (39%) in optB88-vdW and 0.16 (18%) in RPBE. On average rev-vdW-DF2 put the 7 from the gas 0.56 eV (77%) too low, the 5 splittings on the surface 0.29 eV (31%) too low and the 3 recombinations 0.28 eV (22%) too high. In rev-vdW-DF2, 29 differences between them of over 0.2 eV (0.87 on average) were 58% off, and 86% had the right sign. So rev-vdW-DF2 missed our pass mark (0.2 eV and 25%, with differences under 50% off and 85% right in sign). RPBE met it. Trends between faces are barely tested. No measured case had a halogen, a precursor or a large ligand, or was on Mo or a silicide.", "In all 26 whole reactions that were checked against tabulated enthalpies (of metal halides, carbonyls and RuO₄), all four methods put the way from the gaseous precursor to the film too far uphill, by a mean 1.6 to 1.9 eV a molecule (47% to 57% of the mean size). Their spread doesn't show this error, and how it's shared among the steps is unknown.", "A random 162 steps were searched again on PET-MAD alone, about three times as hard and from another seed. In rev-vdW-DF2 its top was over 0.1 eV lower (about 14% of a typical barrier) in 24, and that much higher in 11. Only 10 of the lower ones were converged saddles that lead to the products, and those were at most 0.5 eV lower.", "As a test of the program alone, VASP made r²SCAN+rVV10 single points on the same structures for 1099 steps of smaller fragments without spin. Its barriers differed from our DFT code's by a mean 0.004 eV (0.6% of their mean size), and by at most 0.03."], "outcome": "On the lowest proposed path DFT couldn't converge this step's saddle, so the barrier is only an estimate, which may be too high or too low. The top is no stationary point: DFT relaxed it with its reacting coordinates held where PET-MAD's path was highest, and with springs on any other bond within the adsorbate that was about to part. ", "reaction_energy_eV": {"rev-vdW-DF2": -0.4, "r²SCAN+rVV10": -0.3, "optB88-vdW": -0.38, "RPBE": -0.48, "range": "0.18 eV, 46% of their mean size (0.10 eV without RPBE)", "signs": "agree"}, "in_rev-vdW-DF2": {"apart": {"Ir(CH3CH(CH2)CH3)F5*": "Ir to 1 Ir; F to 1 Al (×3)", "IrF5*": "Ir to 1 Ir; F to 1 Al (×4)", "CH3CH(CH2)CH3*": "C to 1 Ir"}, "at_the_top": {"bonds_to_the_slab_Å": {"Ir1–Ir(s)": [2.56], "F15–Al(s)": [1.84], "F17–Al(s)": [1.85], "F18–Al(s)": [1.85], "F19–Al(s)": [1.84]}, "own_bonds_Å": {"C2–C5": 1.46, "C5–H6": 1.3, "C5–C7": 1.53, "C5–C11": 1.53, "Ir1–F15": 2.09, "Ir1–F16": 2.0, "Ir1–F17": 2.12, "Ir1–F18": 2.13, "Ir1–F19": 2.08}, "bader_charge_e": -2.04, "bader_charges_e": {"Ir1": 1.35, "C2": -0.03, "C5": -0.0, "C7": 0.01, "C11": 0.01, "F15": -0.77, "F16": -0.59, "F17": -0.76, "F18": -0.76, "F19": -0.77}, "work_function_eV": {"clean": 5.18, "with_it": 5.43}, "d_band_centre_of_the_bonded_atoms_when_clean_eV": -1.7, "largest_move_of_a_slab_atom_Å": 0.37}}, "notes": ["Whatever has over nine atoms other than H is in a wider cell than the rest. Each energy is taken against its own cell's clean slab."], "run_times": ["a search for a fragment's poses with the learned potential PET-MAD (131 atoms): 1,365 s on 16 vCPUs (Intel Xeon).", "a search for a step's saddles with the learned potential PET-MAD, 2 runs (131 atoms): 5,038 to 6,504 s each on 16 vCPUs (AMD EPYC).", "rev-vdW-DF2 search for a saddle and its ends in our DFT code, with the learned potential PET-MAD choosing the steps, 4 runs (131 atoms): 3,963 to 12,798 s each on 16 vCPUs (AMD EPYC, Intel Xeon).", "rev-vdW-DF2 relaxation of a slab in our DFT code (112 atoms): 81 s on 16 vCPUs (AMD EPYC).", "rev-vdW-DF2 single point on a slab in our DFT code, with a search for lower electronic states, 3 runs (112 to 131 atoms): 57 to 543 s each on 16 vCPUs (AMD EPYC, Intel Xeon).", "r²SCAN+rVV10 single point on a slab in our DFT code, with a search for lower electronic states, 2 runs (112 to 131 atoms): 245 to 266 s each on 16 vCPUs (AMD EPYC).", "optB88-vdW single point on a slab in our DFT code, with a search for lower electronic states, 2 runs (112 to 131 atoms): 63 to 75 s each on 16 vCPUs (AMD EPYC, Intel Xeon).", "RPBE single point on a slab in our DFT code, with a search for lower electronic states, 2 runs (112 to 131 atoms): 50 to 238 s each on 16 vCPUs (AMD EPYC, Intel Xeon).", "searches for saddles and their ends with a learned potential, and not DFT (131 atoms): 43 s on one shared H100.", "rev-vdW-DF2 relaxation of a held top in our DFT code, with the learned potential PET-MAD choosing the steps (131 atoms): 136 s on 16 vCPUs (AMD EPYC).", "rev-vdW-DF2 force constants of an adsorbate by finite differences in our DFT code, 4 runs (131 atoms): 723 to 2,888 s each on 16 vCPUs (AMD EPYC, Intel Xeon)."]}